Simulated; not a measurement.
{"formula": "C7H13NO8", "space_group": "P2_1", "property": "band gap", "method": {"name": "HSE06, without phonons or spin–orbit coupling, but for the values that name the coupling", "program": "dft"}, "notes": ["HSE06's band edges were sought on its k-mesh, at points where the ground state's bands lie at or near their edges, and where its own levels pointed to a narrower gap. So a place that symmetry doesn't fix is usually taken from those bands, and is only rough.", "Coordinates of k are in the reciprocal axes of the conventional cell."], "structure": {"cell": {"a": 4.975, "b": 13.384, "c": 7.439, "beta": 99.38}, "sites": [["C", "2a", 0.0346, 0, 0.0768], ["C", "2a", 0.0803, 0.0776, 0.9355], ["C", "2a", 0.1192, 0.0296, 0.7565], ["C", "2a", 0.2757, 0.3154, 0.7104], ["C", "2a", 0.3327, 0.2265, 0.4317], ["C", "2a", 0.3457, 0.3308, 0.5208], ["C", "2a", 0.4329, 0.234, 0.2509], ["H", "2a", 0.0247, 0.0359, 0.2075], ["H", "2a", 0.0938, 0.7142, 0.1578], ["H", "2a", 0.1568, 0.4608, 0.9681], ["H", "2a", 0.1179, 0.2034, 0.4059], ["H", "2a", 0.1996, 0.9457, 0.0962], ["H", "2a", 0.2277, 0.6653, -0.0181], ["H", "2a", 0.1879, 0.3775, 0.4439], ["H", "2a", 0.2627, 0.1213, 0.9844], ["H", "2a", 0.2492, 0.8446, 0.4062], ["H", "2a", 0.3062, 0.6186, 0.1943], ["H", "2a", 0.3656, 0.9448, 0.6543], ["H", "2a", 0.3694, 0.3019, 0.0104], ["H", "2a", 0.3737, 0.6288, 0.5156], ["O", "2a", 0.0475, 0.5357, 0.3822], ["O", "2a", 0.0295, 0.2976, 0.7171], ["O", "2a", 0.2881, 0.2929, 0.1353], ["O", "2a", 0.3497, 0.9798, 0.7729], ["O", "2a", 0.3666, 0.6858, 0.7762], ["O", "2a", 0.4038, 0.8796, 0.4814], ["O", "2a", 0.4647, 0.3162, 0.8455], ["O", "2a", 0.5117, 0.6576, 0.4528], ["N", "2a", 0.1528, 0.6479, 0.1]], "relaxed_in": "r²SCAN+rVV10", "starting_structure": "a measured one from the Crystallography Open Database"}, "values": {"band_gap_eV": 6.15, "gap_type": "indirect", "valence_top_at": "zone-boundary point k = (0, 0, 0.5)", "conduction_bottom_at": "zone-boundary point k = (0.5, 0, 0)", "least_direct_gap_eV": 6.32, "least_direct_gap_at": "near k = (0.24, 0, −0.02)", "band_gap_with_spin_orbit_eV": 6.15}, "ground_state": {"method": "r²SCAN+rVV10", "program": "dft", "energy_above_hull_meV_per_atom": 135, "band_gap_eV": 4.85, "magnetic_order": "none"}, "notes_on_the_results": {"notes": ["Spin–orbit coupling doesn't change the gap in r²SCAN on this structure, and so is taken not to change HSE06's.", "The remaining notes are on the crystal's structure and ground state.", "Its volume ends 6% smaller than in the measured structure from which it began. The calculation leaves out thermal and zero-point expansion."], "on_the_method": {"known_error": "In our tests on 19 crystals other than halides to which it gave over 6 eV, HSE06 missed the measured gap, mostly an edge of absorption, by 0.65 eV on average, and was usually too narrow."}}, "run_times": {"this_property": ["HSE06 single point with band energies (58 atoms, 12 k-points, bands at 7 k-points): 69 s on 16 vCPUs (Intel Xeon).", "r²SCAN single point, 2 runs (58 atoms): 17 s (24 k-points) and 35 s (80 k-points) on 16 vCPUs (Intel Xeon).", "r²SCAN single point with band energies, 2 runs (58 atoms, 24 k-points): 25 s (bands at 60 k-points) and 38 s (bands at 30 k-points) on 16 vCPUs (Intel Xeon).", "r²SCAN+SOC single point with band energies (58 atoms, 24 k-points, with a search for the band edges over many further k-points): 3.3 min on 16 vCPUs (Intel Xeon).", "Together these used 1.7 vCPU-hours.", "Of these, the runs added for a study of the band edges with spin–orbit coupling (methods run: r²SCAN, r²SCAN+SOC) used 83 vCPU-minutes.", "A calculation may also rest on runs that weren't added for it."]}}